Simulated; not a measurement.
{"property": "binding energies and charge levels of a defect pair", "host": "monoclinic HfO₂", "formula": "HfO2", "space_group": "P2_1/c", "defect": "Ca on a site of Hf next to Sr on a site of Hf", "symbol": "Ca_Hf–Sr_Hf", "method": "The defects' values and the gaps are calculated by DFT, and not measured. The main ones are the hybrid HSE06's, with PBE0's and r²SCAN's beside them where those were obtained. The program is the DFT code, a plane-wave PAW code, at 420 eV, with one mean-value k-point in each supercell. In every functional the cell is held at r²SCAN's lattice, and the host's sites and the distances between them are r²SCAN's. At each charge r²SCAN relaxed many starts in the small cell (sites, bonds made or broken, spins and random moves), and the best of those in the main cell. HSE06 then relaxed the best few at the charges that might be stable, with further starts where a carrier might settle on one atom. PBE0, whose gap is wider, relaxed HSE06's lowest states again. Charged cells have Kumagai and Oba's correction (Phys. Rev. B 89, 195205), by our own code, with the static permittivity. Band edges are the perfect crystal's in the same functional, a hybrid's from a coarse mesh plus r²SCAN's change to a fine one, and they aren't shifted to the measured gap. As a check of the size, r²SCAN's lowest structures were relaxed again in the large cell. There is no spin–orbit coupling, dispersion term or vibrational energy. Each run's spin is collinear and fixed. Open shells with no net spin were tried only on dangling bonds in a covalent crystal, or where some moments had turned over by themselves. Holes on separate anions were mostly tried only with parallel spins, so their net spin is undecided.", "known_error": "Against 60 measured levels of pairs, most of them in Si and none a deep one in an oxide, this method's HSE06 missed by 0.09 eV on average and by at most 0.42, so close levels or spins may be in the wrong order, and 14 of the 60 came out metastable or at or beyond a band's edge. Against 18 measured binding energies HSE06 missed by 0.21 eV on average and by at most 0.74, nearly always binding too strongly. Other functionals' values weren't checked against measurements. Levels in wide-gap oxides and nitrides are probably less sure, since they move with the share of exact exchange. The large cell moved about 95% of r²SCAN's levels and bindings by 0.09 eV or less, though it tends to move a layered host's further. Searching 61 defects again, with three times the random moves, found a lower state in HSE06 for 5 of them, by 0.2 to 0.5 eV, and at 7 of 183 stable charges.", "definitions": "The two parts are nearest neighbours of their kinds of site, and an interstitial lies beside its partner or on an atom beside it. A binding energy is the separate parts' energy less the pair's, so it's positive where they attract. At a fixed charge the parts share it in the cheapest way that their counted states allow, which may leave a hole (h⁺) or an electron (e⁻) to the crystal. At a given Fermi level each has its own stable charge, and electrons come and go at that level. A neutral defect is the lowest of its neutral state and its charged ones with their carriers given to the crystal, at the band's edge or self-trapped. Each charge has the lowest sites, shape and spin that were found for it, so a level may join states on unlike sites. Levels are thermodynamic. Stable charges, structures and unlabelled values are HSE06's. A level at or just beyond an edge is of a localised state, and may lie inside the real gap, above all where HSE06's is too narrow. Another functional's values are for the same charges, from its own valence band, and may lie outside its own gap. They're left out where no such state was obtained in it, or its lowest isn't counted. A state isn't counted if a carrier has over 30% of its weight spread on the far half of the atoms, so shallow, hydrogen-like levels are missing, and such a donor or acceptor shows as charged across the gap. Nor is one in which the host breaks down at an extreme charge, by joining its anions with more holes than the parts bring or by further atoms leaving their sites, though most that have a milder charge's shape do count, as do most pairs with v_O at +2. Such states weren't searched in full. A state's energy is its cell's less the perfect cell's, with its electrons exchanged at the valence band's top and no reservoir for its atoms. Its nearest atoms are in Å from its middle. An atom's moment is the spin in its share of the cell, which can be a neighbour's dangling bond's. A small v is a vacancy.", "notes_with_values_in_HSE06_unless_they_name_another_method": ["Some of these results are doubtful; see the notes after them."], "band_gap_eV": {"HSE06": 5.69, "PBE0": 6.45, "r2SCAN": 4.59}, "binding_energies": {"at_fixed_charge": [{"reaction": "Ca_Hf(0) + Sr_Hf(0) → Ca_Hf–Sr_Hf(0)", "binding_eV": {"HSE06": 0.61, "PBE0": 0.61, "r2SCAN": 0.91, "r2SCAN_in_the_large_cell": 0.93}}, {"reaction": "Ca_Hf(0) + Sr_Hf(-1) → Ca_Hf–Sr_Hf(-1)", "binding_eV": {"HSE06": 1.14, "PBE0": 1.15, "r2SCAN": 1.1, "r2SCAN_in_the_large_cell": 1.08}}, {"reaction": "Ca_Hf(0) + Sr_Hf(-2) → Ca_Hf–Sr_Hf(-2)", "binding_eV": {"HSE06": 1.17, "PBE0": 1.17, "r2SCAN": 1.18, "r2SCAN_in_the_large_cell": 1.17}}, {"reaction": "Ca_Hf(-2) + Sr_Hf(-2) → Ca_Hf–Sr_Hf(-4)", "binding_eV": {"HSE06": -0.78, "PBE0": -0.79, "r2SCAN": -0.77, "r2SCAN_in_the_large_cell": -0.74}}], "by_fermi_level_in_HSE06": [{"fermi_level": "the host's own trapped hole's", "reaction": "Ca_Hf(0) + Sr_Hf(+2) + 2 e⁻ → Ca_Hf–Sr_Hf(0)", "doubt": "Undecided, since in HSE06 it would move by -0.3 eV with the rearranged states that aren't counted.", "binding_eV": {"HSE06": -0.15}}, {"fermi_level": "mid-gap", "reaction": "Ca_Hf(-2) + Sr_Hf(-2) → Ca_Hf–Sr_Hf(-4)", "binding_eV": {"HSE06": -0.78}}, {"fermi_level": "the conduction band's bottom", "reaction": "Ca_Hf(-2) + Sr_Hf(-2) → Ca_Hf–Sr_Hf(-4)", "binding_eV": {"HSE06": -0.78}}], "between_neutral_defects_in_HSE06": {"binding_eV": {"HSE06": 0.61}, "with_their_carriers_in_the_crystal": []}, "further_apart_in_r2SCAN": {"charge": -4, "about": "Some pairings beyond nearest neighbours, on the nearest pair's kinds of site, each relaxed once at its spin, with no search. A negative energy means that it's bound more strongly.", "pairings": [{"sites_apart_Å": 4.54, "energy_above_the_nearest_pair_eV": {"r2SCAN": -0.27}}]}}, "stable_charges_in_HSE06": [0, -1, -2, -4], "charge_transition_levels": [{"transition": "(0/-1)", "above_valence_band_eV": {"HSE06": 0.8, "PBE0": 1.18, "r2SCAN": 0.19, "r2SCAN_in_the_large_cell": 0.23}, "below_conduction_band_in_HSE06_eV": 4.88}, {"transition": "(-1/-2)", "above_valence_band_eV": {"HSE06": 1.06, "PBE0": 1.44, "r2SCAN": 0.36, "r2SCAN_in_the_large_cell": 0.37}, "below_conduction_band_in_HSE06_eV": 4.63}, {"transition": "(-2/-4)", "above_valence_band_eV": {"HSE06": 2.19, "PBE0": 2.58, "r2SCAN": 1.37, "r2SCAN_in_the_large_cell": 1.36}, "below_conduction_band_in_HSE06_eV": 3.49}], "levels_of_metastable_charges_between": [{"transition": "(-2/-3)", "above_valence_band_eV": {"HSE06": 2.42, "r2SCAN": 1.45}, "below_conduction_band_in_HSE06_eV": 3.27}, {"transition": "(-3/-4)", "above_valence_band_eV": {"HSE06": 1.97, "r2SCAN": 1.28}, "below_conduction_band_in_HSE06_eV": 3.71}], "parts_alone": {"Ca_Hf": {"stable_charges_in_HSE06": [0, -2], "charge_transition_levels": [{"transition": "(0/-2)", "above_valence_band_eV": {"HSE06": 1.22, "PBE0": 1.6, "r2SCAN": 0.4, "r2SCAN_in_the_large_cell": 0.41}, "below_conduction_band_in_HSE06_eV": 4.47}], "levels_of_metastable_charges_between": [{"transition": "(0/-1)", "above_valence_band_eV": {"HSE06": 1.55, "PBE0": 1.93, "r2SCAN": 0.52, "r2SCAN_in_the_large_cell": 0.55}, "below_conduction_band_in_HSE06_eV": 4.13}, {"transition": "(-1/-2)", "above_valence_band_eV": {"HSE06": 0.89, "PBE0": 1.27, "r2SCAN": 0.27, "r2SCAN_in_the_large_cell": 0.26}, "below_conduction_band_in_HSE06_eV": 4.8}]}, "Sr_Hf": {"stable_charges_in_HSE06": [2, 1, 0, -2], "charge_transition_levels": [{"transition": "(+2/+1)", "above_valence_band_eV": {"HSE06": 0.38, "PBE0": 0.76, "r2SCAN": -0.19, "r2SCAN_in_the_large_cell": -0.18}, "below_conduction_band_in_HSE06_eV": 5.3}, {"transition": "(+1/0)", "above_valence_band_eV": {"HSE06": 0.59, "PBE0": 0.97, "r2SCAN": -0.08, "r2SCAN_in_the_large_cell": -0.08}, "below_conduction_band_in_HSE06_eV": 5.1}, {"transition": "(0/-2)", "above_valence_band_eV": {"HSE06": 1.21, "PBE0": 1.59, "r2SCAN": 0.41, "r2SCAN_in_the_large_cell": 0.42}, "below_conduction_band_in_HSE06_eV": 4.48}], "levels_of_metastable_charges_between": [{"transition": "(0/-1)", "above_valence_band_eV": {"HSE06": 1.33, "PBE0": 1.72, "r2SCAN": 0.38, "r2SCAN_in_the_large_cell": 0.38}, "below_conduction_band_in_HSE06_eV": 4.36}, {"transition": "(-1/-2)", "above_valence_band_eV": {"HSE06": 1.08, "PBE0": 1.47, "r2SCAN": 0.44, "r2SCAN_in_the_large_cell": 0.46}, "below_conduction_band_in_HSE06_eV": 4.6}]}}, "states": [{"method": "HSE06", "charge": 0, "stable_for_fermi_levels_eV": [0.0, 0.8], "net_spin_μB": 2, "structure": "One O lies between the sites, with 1 O at 1.30 Å, 1 Ca at 2.29 Å, 1 Sr at 2.65 Å and 1 Hf at 2.84 Å. One Sr lies on a 7-fold site of Hf, with 7 O at 2.33 to 2.65 Å. One Ca lies on a 7-fold site of Hf, with 7 O at 2.22 to 2.30 Å. A 3-fold site of O is empty, 1.31 Å from the O, 1.99 Å from the Sr and 2.21 Å from the Ca. Its largest moments, in μB, are 0.58 on O, 0.51 on O, 0.39 on O and 0.38 on O.", "energy_eV": {"HSE06": 26093.312}, "of_which_Kumagai_Oba_correction_eV": 0, "nearest_atoms": ["O 0.41 0.86 -0.42", "Sr 1.21 -1.66 -0.22", "Ca -1.79 0.89 0.20", "O 0.00 2.09 -0.51", "O -2.76 -0.68 1.42", "O -3.26 2.19 1.25", "O -2.31 -0.56 -1.39", "O -0.73 1.66 2.08", "O -2.65 2.13 -1.54", "O 2.10 -3.20 1.28", "O -0.89 -2.62 -0.58", "Hf 0.96 0.67 2.51", "O 0.52 -0.92 -2.37", "O 2.39 -0.43 1.46", "O 2.51 -3.24 -1.49", "O 3.00 -0.40 -1.34", "O 2.46 2.10 -1.48", "O 2.02 2.17 1.20", "O -0.23 -0.95 2.93", "Hf 1.79 0.56 -2.89", "O 0.06 1.70 -3.18", "O -2.72 -3.18 -1.46"], "next_state_found": {"method": "HSE06", "higher_by_eV": {"HSE06": 0.01}, "net_spin_μB": 0, "structure": "One O lies between the sites, with 2 O at 1.39 to 1.43 Å, 1 Ca at 2.30 Å, 1 Hf at 2.59 Å and 1 Sr at 3.10 Å. One Ca lies on a 7-fold site of Hf, with 8 O at 2.21 to 2.33 Å. One Sr lies 0.32 Å from a 7-fold site of Hf, with 8 O at 2.27 to 3.10 Å. A 3-fold site of O is empty, 3.77 Å from the O, 3.99 Å from the Ca and 1.78 Å from the Sr."}}, {"method": "HSE06", "charge": -1, "stable_for_fermi_levels_eV": [0.8, 1.06], "net_spin_μB": 1, "structure": "One O lies between the sites, with 1 O at 1.30 Å, 1 Ca at 2.37 Å, 1 Hf at 2.53 Å and 1 Sr at 2.62 Å. One Sr lies on a 7-fold site of Hf, with 7 O at 2.25 to 2.62 Å. One Ca lies on a 7-fold site of Hf, with 7 O at 2.21 to 2.37 Å. A 3-fold site of O is empty, 1.70 Å from the O, 1.88 Å from the Sr and 2.24 Å from the Ca. Its largest moments, in μB, are 0.53 on O and 0.38 on O.", "energy_eV": {"HSE06": 26094.116}, "of_which_Kumagai_Oba_correction_eV": 0.276, "nearest_atoms": ["O -0.52 -0.96 0.45", "Sr -1.35 1.46 -0.12", "Ca 1.63 -1.04 -0.55", "O -0.50 -1.90 -0.45", "O 2.62 -2.62 -1.74", "O 3.12 0.24 -1.58", "O 2.14 -2.54 1.02", "O -0.24 3.29 -0.83", "O 0.51 -0.14 -2.29", "O 2.44 0.17 1.19", "O -2.27 -0.04 -1.63", "O -0.61 2.26 1.98", "Hf 1.08 1.27 2.32", "O -2.75 -0.07 1.20", "O -2.67 2.71 -1.79", "O -3.12 2.78 1.01", "O -0.15 -0.31 2.83", "Hf -1.88 -1.42 2.53", "O -0.81 -3.06 1.92", "O 2.03 2.75 0.95"], "next_state_found": {"method": "HSE06", "higher_by_eV": {"HSE06": 0.04}, "net_spin_μB": 1, "structure": "One O lies between the sites, with 1 O at 1.31 Å, 1 Ca at 2.28 Å, 1 Sr at 2.64 Å and 1 Hf at 2.84 Å. One Sr lies on a 7-fold site of Hf, with 7 O at 2.25 to 2.64 Å. One Ca lies on a 7-fold site of Hf, with 7 O at 2.21 to 2.30 Å. A 3-fold site of O is empty, 1.30 Å from the O, 2.01 Å from the Sr and 2.19 Å from the Ca. Its largest moments, in μB, are 0.50 on O and 0.38 on O."}}, {"method": "HSE06", "charge": -2, "stable_for_fermi_levels_eV": [1.06, 2.19], "net_spin_μB": 0, "structure": "One O lies between the sites, with 1 O at 1.45 Å, 1 Hf at 2.17 Å, 1 Ca at 2.27 Å and 1 Sr at 2.46 Å. One Ca lies on a 7-fold site of Hf, with 7 O at 2.20 to 2.40 Å. One Sr lies on a 7-fold site of Hf, with 7 O at 2.28 to 2.49 Å. A 3-fold site of O is empty, 1.71 Å from the O, 2.19 Å from the Ca and 1.87 Å from the Sr.", "energy_eV": {"HSE06": 26095.173}, "of_which_Kumagai_Oba_correction_eV": 0.748, "nearest_atoms": ["O -0.32 0.31 1.00", "Ca -1.24 -1.52 0.03", "Sr 1.58 1.06 -0.35", "O -0.38 -0.72 2.02", "Hf -1.65 0.86 2.62", "O -1.94 -2.96 -1.49", "O 0.78 -2.37 0.31", "O -2.38 -3.02 1.27", "O 0.50 2.95 0.35", "O 2.53 -0.40 1.18", "O -2.22 -0.24 -1.65", "Hf -0.85 0.89 -2.77", "O 0.85 1.86 -2.46", "O -2.91 -0.18 1.12", "O 2.93 -0.47 -1.65", "O 2.90 2.33 1.34", "O 3.36 2.40 -1.48", "O 0.07 1.95 3.01", "O 0.37 -0.73 -3.17", "O -2.29 2.34 1.22", "O -1.79 2.34 -1.40"], "next_state_found": {"method": "HSE06", "higher_by_eV": {"HSE06": 0.17}, "net_spin_μB": 0, "structure": "One O lies between the sites, with 1 O at 1.45 Å, 1 Hf at 2.19 Å, 1 Sr at 2.39 Å and 1 Ca at 2.43 Å. One Ca lies on a 7-fold site of Hf, with 7 O at 2.20 to 2.43 Å. One Sr lies on a 7-fold site of Hf, with 7 O at 2.26 to 2.49 Å. A 3-fold site of O is empty, 1.71 Å from the O, 2.02 Å from the Ca and 2.09 Å from the Sr."}}, {"method": "HSE06", "charge": -3, "stable_for_fermi_levels_eV": null, "net_spin_μB": 1, "structure": "One Ca lies on a 7-fold site of Hf, with 7 O at 2.17 to 2.52 Å. One Sr lies on a 7-fold site of Hf, with 7 O at 2.28 to 2.50 Å. Those two atoms are 3.85 Å apart. Of the host's other atoms, these have drawn together: Hf–O from 3.57 to 2.82 Å. Its largest moments, in μB, are 0.66 on O and 0.31 on O.", "energy_eV": {"HSE06": 26097.589}, "of_which_Kumagai_Oba_correction_eV": 1.422}, {"method": "HSE06", "charge": -4, "stable_for_fermi_levels_eV": [2.19, 5.69], "net_spin_μB": 0, "structure": "One Ca lies on a 7-fold site of Hf, with 7 O at 2.20 to 2.44 Å. One Sr lies on a 7-fold site of Hf, with 7 O at 2.26 to 2.46 Å. Those two atoms are 3.95 Å apart.", "energy_eV": {"HSE06": 26099.563}, "of_which_Kumagai_Oba_correction_eV": 2.303, "nearest_atoms": ["Ca -0.23 1.45 1.32", "Sr 0.23 -1.45 -1.32", "O -1.14 0.07 -0.14", "O 0.98 3.12 0.56", "O 1.67 0.40 1.64", "O 2.24 -0.46 -0.96", "O 1.42 -3.27 -2.05", "O 0.56 2.16 3.38", "O -0.57 0.09 -2.88", "O -1.91 2.68 2.40", "O -1.42 -0.16 2.58", "O 1.03 -2.22 0.81", "O -1.45 2.66 -0.42", "O -1.01 -2.66 -3.05", "O -1.51 -2.76 -0.19"], "next_state_found": {"method": "HSE06", "higher_by_eV": {"HSE06": 0.03}, "net_spin_μB": 0, "structure": "One Ca lies on a 7-fold site of Hf, with 7 O at 2.20 to 2.39 Å. One Sr lies on a 7-fold site of Hf, with 7 O at 2.28 to 2.45 Å. Those two atoms are 3.49 Å apart."}}], "search": {"charges_tried": [-6, -5, -4, -3, -2, -1, 0, 1], "r2SCAN_relaxations_in_the_small_cell": 425, "r2SCAN_relaxations_in_the_main_cell": 49, "HSE06_relaxations": 48}, "host_crystal": {"lattice": "relaxed in r²SCAN", "primitive_cell_Å": ["5.1140 0.0000 -0.0063", "0.0000 5.1815 0.0000", "-0.8642 0.0000 5.2243"], "atoms_Å": ["Hf 0.8923 0.2168 1.5230", "Hf 3.3574 4.9648 3.6950", "Hf 3.7896 2.8075 1.0828", "Hf 0.4602 2.3740 4.1351", "O -0.1845 3.8465 2.7241", "O 4.4343 1.3350 2.4938", "O 4.0022 1.2557 5.1060", "O 0.2476 3.9258 0.1120", "O 1.6318 0.8613 3.4243", "O 2.6180 4.3202 1.7937", "O 2.1859 3.4521 4.4058", "O 2.0639 1.7294 0.8121"], "static_permittivity_in_r2SCAN_xx_yy_zz": [19.8, 18.3, 15.0], "supercells": {"small": {"atoms": 96, "nearest_image_Å": 10.6}, "main": {"atoms": 144, "nearest_image_Å": 12.4, "matrix": [[-1, 2, -1], [1, 2, 1], [2, -1, -1]], "k_point": [0.23, -0.23, -0.208]}, "large": {"atoms": 288, "nearest_image_Å": 15.9}}}, "notes_on_the_results": {"notes_with_values_in_HSE06_unless_they_name_another_method": ["Ca_Hf–Sr_Hf(0) has another spin within 0.1 eV, so its spin is undecided.", "Ca_Hf–Sr_Hf(0) has more of the host's atoms off their sites than at -4, so its further carriers may be held by the rearranged host as much as by the defect.", "Ca_Hf–Sr_Hf(-1) has more of the host's atoms off their sites than at -4, so its further carriers may be held by the rearranged host as much as by the defect.", "Ca_Hf–Sr_Hf(-2) has more of the host's atoms off their sites than at -4, so its further carriers may be held by the rearranged host as much as by the defect.", "Ca_Hf–Sr_Hf(+1) has a state in which atoms of the host have joined or left their sites to take the further holes, which isn't counted. It would lie under the less positive charges for a Fermi level below 0.83 eV.", "Ca_Hf(0) has more of the host's atoms off their sites than at -2, so its further carriers may be held by the rearranged host as much as by the defect.", "Ca_Hf(+1) has a state in which atoms of the host have joined or left their sites to take the further holes, which isn't counted. It would lie under the less positive charges for a Fermi level below 0.74 eV.", "Ca_Hf(+2) has a state in which atoms of the host have joined or left their sites to take the further holes, which isn't counted. It would lie under the less positive charges for a Fermi level below 0.63 eV.", "Sr_Hf(+2) has more bonds between the host's anions than at -2, so its further holes may be held by the rearranged host as much as by the defect.", "Sr_Hf(+1) has more bonds between the host's anions than at -2, so its further holes may be held by the rearranged host as much as by the defect.", "Sr_Hf(0) has more of the host's atoms off their sites than at -2, so its further carriers may be held by the rearranged host as much as by the defect.", "In HSE06 the host traps a hole by itself, 0.10 eV from the band's edge, so a further one that a defect holds no more than 0.05 eV deeper isn't counted."]}, "run_times": ["search of many r²SCAN relaxations, four at a time, in the small cell, 12 runs (96 atoms): 1,027 to 5,038 s each on 16 vCPUs (AMD EPYC).", "r²SCAN relaxation, in the main cell, 51 runs: 79 to 869 s each on 8 vCPUs (AMD EPYC, Intel Xeon).", "HSE06 band edges, in the primitive cell (12 atoms): 17 s on 32 vCPUs (AMD EPYC).", "r²SCAN band edges, in the primitive cell, 2 runs (12 atoms): 8 to 42 s each on 32 vCPUs (AMD EPYC).", "HSE06 relaxation, in the main cell, 49 runs: 7 to 56 s each on one H100.", "r²SCAN relaxation, in the large cell: 94 s on 32 vCPUs (AMD EPYC).", "r²SCAN relaxation, in the large cell: 226 s on 16 vCPUs (AMD EPYC).", "r²SCAN relaxation, in the large cell, 3 runs: 7 to 16 s each on one H100.", "PBE0 relaxation, in the main cell, 5 runs: 6 to 16 s each on one H100.", "PBE0 band edges, in the primitive cell (12 atoms): 15 s on 32 vCPUs (AMD EPYC)."]}